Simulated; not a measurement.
{"formula": "C12H8Ag2N4", "space_group": "C2/c", "property": "Bader charges", "method": {"name": "r²SCAN+rVV10, with Bader's analysis of the density", "program": "our DFT code", "known_error": "In our tests on over 100 crystals, our DFT code's and VASP's mean charges of an element differed by 0.01 e in the median, and by about 0.3 e at most, in perchlorates, where our DFT code's match a calculation with all the electrons."}, "notes": ["Sites are numbered by element in the order of the structure's list, and are given only where an element's atoms differ by 0.05 e or more.", "A Bader charge is not an oxidation state: in a salt it's usually smaller, and in an alloy it also counts how the atoms share the space.", "Our own script averages the atoms' charges, and gives any maximum of the density on a bond between two like atoms of a non-metal or metalloid to those atoms.", "The remaining notes are on the crystal's structure and ground state.", "The gap in r²SCAN+rVV10 is typically 20 to 30% too narrow, by our tests."], "structure": {"cell": {"a": 12.38, "b": 8.219, "c": 11.965, "beta": 121.07}, "sites": [["Ag", "4c", 0.25, 0.25, 0], ["Ag", "4e", 0, 0.6059, 0.25], ["C", "8f", 0.0208, 0.09, 0.4154], ["C", "8f", 0.036, 0.0613, 0.6222], ["C", "8f", 0.0579, 0.1553, 0.5382], ["C", "8f", 0.1142, 0.3162, 0.5733], ["C", "8f", 0.1642, 0.4446, 0.1625], ["C", "8f", 0.1715, 0.4042, 0.5197], ["N", "8f", 0.1114, 0.4146, 0.6655], ["N", "8f", 0.2022, 0.445, 0.0762], ["H", "8f", 0.0354, 0.1613, 0.3481], ["H", "8f", 0.0688, 0.1045, 0.7202], ["H", "8f", 0.1746, 0.3406, 0.2225], ["H", "8f", 0.1938, 0.3688, 0.4471]], "relaxed_in": "r²SCAN+rVV10", "starting_structure": "a measured one from the Crystallography Open Database"}, "values": {"mean_charges_e": {"Ag": 0.53, "C": 0.3, "N": -1.29, "H": 0.06}, "charges_of_unlike_sites_e": {"C1": -0.04, "C2": -0.05, "C3": 0.0, "C4": 0.41, "C5": 1.08, "C6": 0.4, "H1": 0.03, "H2": 0.05, "H3": 0.09, "H4": 0.07}, "mean_basin_volumes_Å3": {"Ag": 23.5, "C": 9.5, "N": 12.9, "H": 6.0}}, "ground_state": {"method": "r²SCAN+rVV10", "program": "our DFT code", "energy_above_hull_meV_per_atom": 222, "magnetic_order": "none"}, "run_times": {"this_property": ["Our DFT code, r²SCAN+rVV10 single point with Bader charges (52 atoms, 75 k-points): 27 s on 16 vCPUs (AMD EPYC)."]}}